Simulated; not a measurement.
{"formula": "MgTi8O16", "space_group": "P1", "property": "band gap", "method": {"name": "HSE06, without phonons or spin–orbit coupling", "program": "dft", "known_error": "In our tests on seven magnetic oxides of Ti or V, HSE06's gap was 0.9 to 2.2 eV wider than the measured one."}, "notes": ["The least direct gap is taken within one spin.", "HSE06's band edges were sought on its k-mesh, at points where the ground state's bands lie at or near their edges, and where its own levels pointed to a narrower gap. So a place that symmetry doesn't fix is usually taken from those bands, and is only rough.", "HSE06 can hold up moments and open a false gap in a compound that is really a metal, as many with one d electron or a mixed valence are.", "Coordinates of k are in the reciprocal axes of the conventional cell.", "The remaining notes are on the crystal's structure and ground state.", "r²SCAN+U can choose the wrong magnetic order, or give one to a crystal that really has none.", "A U can give moments to a compound with one d electron that really has none, as it does the metal SrVO₃, and VO₂, whose ions really pair."], "caution": "The crystal's structure or ground state is in some doubt; see the notes after the results.", "structure": {"cell": {"a": 5.18, "b": 5.609, "c": 9.327, "alpha": 88, "beta": 88.44, "gamma": 88.86}, "sites": [["Mg", "1a", 0.0053, 0.0032, -0.003], ["Ti", "1a", 0.1546, 0.695, 0.7562], ["Ti", "1a", 0.1611, 0.2163, 0.536], ["Ti", "1a", 0.398, 0.7384, 0.2684], ["Ti", "1a", 0.4486, 0.2617, 0.0321], ["Ti", "1a", 0.6375, 0.0108, 0.7685], ["Ti", "1a", 0.6467, 0.5223, 0.5282], ["Ti", "1a", 0.8928, 0.0298, 0.2945], ["Ti", "1a", 0.907, 0.5045, 0.0349], ["O", "1a", 0.0818, 0.7636, 0.1624], ["O", "1a", 0.0813, 0.2434, 0.138], ["O", "1a", 0.2189, 0.9871, 0.3895], ["O", "1a", 0.2422, 0.4882, 0.9108], ["O", "1a", 0.3419, 0.9946, 0.895], ["O", "1a", 0.3486, 0.4935, 0.4079], ["O", "1a", 0.4783, 0.2472, 0.6262], ["O", "1a", 0.4831, 0.7322, 0.6649], ["O", "1a", 0.5822, 0.5392, 0.1369], ["O", "1a", 0.5996, 0.0233, 0.1682], ["O", "1a", 0.7159, 0.7797, 0.3932], ["O", "1a", 0.7649, 0.2592, 0.914], ["O", "1a", 0.8534, 0.7585, 0.8888], ["O", "1a", 0.8461, 0.2798, 0.416], ["O", "1a", 0.9845, 0.5012, 0.6321], ["O", "1a", 0.9983, 0.0012, 0.665]], "relaxed_in": "r²SCAN+U (U = 1.4 eV on Ti)", "starting_structure": "a calculated one from the Materials Project"}, "values": {"band_gap_eV": 0.88, "gap_type": "indirect", "valence_top_at": "zone-boundary point k = (0, 0.5, 0.5)", "conduction_bottom_at": "zone-boundary point k = (0.5, 0, 0.5)", "least_direct_gap_eV": 1.17, "least_direct_gap_at": "near k = (0.14, 0.47, 0.22)", "sizes_of_the_largest_moments_within_atomic_spheres_μB": {"Ti": 0.62}}, "ground_state": {"method": "r²SCAN+U", "program": "dft", "energy_above_hull_meV_per_atom": 56, "band_gap_eV": 0.26, "magnetic_order": "ferromagnetic", "kind_of_order_is_decided_in_this_method": false}, "notes_on_the_results": {"notes": ["Both edges belong to the majority spin.", "The remaining notes are on the crystal's structure and ground state.", "The magnetic order is undecided, since the lowest states are too close to rank with confidence."]}, "run_times": {"this_property": ["HSE06 single point with band energies, 3 runs (25 atoms, 32 k-points, spin-polarised): from 2.1 min (bands at 8 k-points) to 2.6 min (bands at 14 k-points) on 16 vCPUs (AMD EPYC), summing to 6.9 min.", "PBEsol+U single point, 2 runs (25 atoms, 12 k-points, spin-polarised): 17 to 21 s each on 4 vCPUs (AMD EPYC).", "PBEsol+U search for the lowest filling of the orbitals (25 atoms, 12 k-points, spin-polarised, light settings): 1.9 min on 4 vCPUs (AMD EPYC).", "Together these used 2.0 vCPU-hours."]}}